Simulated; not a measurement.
{"formula": "La2NbRh4As3", "space_group": "P-4m2", "property": "orbital make-up of the electronic states", "method": {"name": "r²SCAN, with Löwdin's projections of the states", "program": "our DFT code", "known_error": "In our tests on 61 crystals, our DFT code and VASP agreed within 0.05 eV on a centre and 1 point on a share nine times in ten, but another choice of orbitals often changes a share by 10 to 60% of itself, and typically moves a centre by 0.1 eV, or by 0.3 for an early metal's d and 0.7 for a metal's p."}, "notes": ["Our DFT code projects the states on free atoms' orbitals, made orthogonal by Löwdin's method, and our own script averages over energy, so counts and shares are approximate.", "A shell's centre is the mean energy of the middle 80% of its filled states, over all its element's atoms, and its marks are the means around their 10% and 90% points. Its count includes its share of the bonds, so a formally empty shell has one too.", "Energies are from the Fermi level, and states are counted down to −12 eV, or −17 for La 5d, Nb 4d, As 4s and As 4p. A shell may have gaps between its marks, so its centre is a mean and needn't be a level. Weight in a distant band can pull a mark far out, and the centre too.", "Densities of states are of both spins, and are converged to about 5%, except beside narrow peaks and in dips. Those at the Fermi level are averaged over about 0.1 eV, so beside a steep edge they take in its tail.", "The rest of the states lies in shells that aren't named, such as most elements' outer s, or in no orbital, as between the atoms. Most metals' empty p shells aren't projected on, so their neighbours' counts and shares take in part of that weight.", "The d shell of La is wide enough to take in part of the neighbours' states, so its weight in the filled states and at the Fermi level can be too high.", "The f shell of La is empty in the free atom, so its count is mixed in from other states, and its weight in the filled states and at the Fermi level depends much on the projection."], "values": {"filled_shells": {"La 5d": {"electrons_per_atom": 2.2, "centre_eV": -2.73, "lower_mark_eV": null, "upper_mark_eV": -0.5}, "La 4f": {"electrons_per_atom": 0.2, "centre_eV": -1.96, "lower_mark_eV": -4.7, "upper_mark_eV": -0.3}, "Nb 4d": {"electrons_per_atom": 4.2, "centre_eV": -2.65, "lower_mark_eV": -5.5, "upper_mark_eV": -0.4}, "Rh 4d": {"electrons_per_atom": 8.2, "centre_eV": -3.1, "lower_mark_eV": -5.1, "upper_mark_eV": -1.4}, "As 4s": {"electrons_per_atom": 1.5, "centre_eV": -12.04, "lower_mark_eV": -12.4, "upper_mark_eV": -8.2}, "As 4p": {"electrons_per_atom": 3.5, "centre_eV": -4.34, "lower_mark_eV": -5.9, "upper_mark_eV": -1.1}}, "states_at_the_fermi_level_per_eV_per_atom": 0.33, "mean_states_per_eV_per_atom_in_ranges_from_the_fermi_level": {"−1.5 to 0 eV": 0.64, "−0.3 to 0 eV": 0.43, "0 to 0.3 eV": 0.69, "0 to 1.5 eV": 0.57}, "shares_at_the_fermi_level_percent": {"Rh 4d": 42, "La 5d": 19, "As 4p": 14, "Nb 4d": 13, "La 4f": 4, "As 4s": 1, "the rest": 8}, "states_at_the_fermi_level_per_eV_per_atom_of_its_element": {"La 5d": 0.31, "La 4f": 0.06, "Nb 4d": 0.42, "Rh 4d": 0.34, "As 4s": 0.008, "As 4p": 0.16}}, "structure": {"cell": {"a": 4.21, "c": 10.602}, "sites": [["La", "2g", 0, 0.5, 0.2587], ["Nb", "1a", 0, 0, 0], ["Rh", "1c", 0.5, 0.5, 0.5], ["Rh", "1d", 0, 0, 0.5], ["Rh", "2g", 0, 0.5, 0.867], ["As", "1b", 0.5, 0.5, 0], ["As", "2g", 0, 0.5, 0.6343]], "relaxed_in": "r²SCAN", "starting_structure": "a calculated one from the Alexandria database"}, "ground_state": {"method": "r²SCAN", "program": "our DFT code", "energy_above_hull_meV_per_atom": 93, "magnetic_order": "none"}, "notes_on_the_results": {"notes": ["Part of La 5d lies far down, among the s bands, which pull its lower mark down to −7.8 eV, so that isn't given as a value.", "Within 1.5 eV of the Fermi level the density of states, per eV and atom and averaged over about 0.1 eV, is highest (1.06) at −1.05 eV. Within 1.5 eV of the Fermi level it is lowest (0.29) at −0.05 eV."]}, "run_times": {"this_property": ["Our DFT code, r²SCAN single point with density of states (10 atoms, 324 k-points, 1,792-point k-mesh for the density of states): 33 s on 16 vCPUs (AMD EPYC)."]}}